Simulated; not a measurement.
{"formula": "Na6MoAs4", "space_group": "P6_3mc", "property": "band gap", "method": {"name": "HSE06, without phonons or spin–orbit coupling, but for the values that name the coupling", "program": "dft", "known_error": "In our tests on 150 semiconductors to which it gave 1 to 4 eV, HSE06 missed the measured gap by 0.3 eV on average, and was up to about 1 eV too narrow in ionic ones."}, "notes": ["HSE06's band edges were sought on its k-mesh, at points where the ground state's bands lie at or near their edges, and where its own levels pointed to a narrower gap. So a place that symmetry doesn't fix is usually taken from those bands, and is only rough.", "Coordinates of k are in the reciprocal axes of the conventional cell."], "structure": {"cell": {"a": 9.318, "c": 7.24}, "sites": [["Na", "6c", 0.1479, 0.8521, 0], ["Na", "6c", 0.4699, 0.5301, 0.3213], ["Mo", "2b", "1/3", "2/3", 0.7072], ["As", "2b", "1/3", "2/3", 0.0373], ["As", "6c", 0.1924, 0.8076, 0.6035]], "relaxed_in": "r²SCAN+rVV10", "starting_structure": "a calculated one from the Alexandria database"}, "values": {"band_gap_eV": 1.33, "gap_type": "indirect", "valence_top_at": "near k = (0.49, 0, 0.36)", "conduction_bottom_at": "L", "least_direct_gap_eV": 1.36, "least_direct_gap_at": "near k = (0.49, 0, 0.42)", "band_gap_with_spin_orbit_eV": 1.29}, "ground_state": {"method": "r²SCAN+rVV10", "program": "dft", "energy_above_hull_meV_per_atom": 0, "band_gap_eV": 1.01, "magnetic_order": "none"}, "notes_on_the_results": {"notes": ["At their nearest, the two edges' k-points lie 0.12 Å⁻¹ apart.", "The gap with spin–orbit coupling is HSE06's, less the 0.04 eV that the coupling takes from the gap in r²SCAN on this structure."]}, "run_times": {"this_property": ["HSE06 single point with band energies (22 atoms, 36 k-points, bands at 4 k-points): 83 s on 32 vCPUs (Intel Xeon).", "r²SCAN single point, 2 runs (22 atoms): 37 s (36 k-points) and 46 s (80 k-points) on 4 vCPUs (Intel Xeon).", "r²SCAN single point with band energies, 3 runs (22 atoms, 36 k-points): from 12 s (bands at 41 k-points) to 43 s (bands at 44 k-points) on 16 vCPUs, summing to 78 s.", "r²SCAN+SOC single point with band energies (22 atoms, 36 k-points, with a search for the band edges over many further k-points): 1.9 min on 16 vCPUs (Intel Xeon).", "Together these used 1.7 vCPU-hours.", "Of these, the runs added for a study of the band edges with spin–orbit coupling (methods run: r²SCAN, r²SCAN+SOC) used 57 vCPU-minutes.", "A calculation may also rest on runs that weren't added for it."]}}